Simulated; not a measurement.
{"series": "Core levels of the products of the adsorption of F2 on hydroxylated HfO₂", "what_changes": "its form and face", "about": "These values are gathered from the members' own records, and the series may have further members that aren't given here. A pair of members is compared in the methods that have both. The methods disagree on it if two put it in opposite orders, each by more than any stated margin, and it's otherwise too close to tell if one is within that margin. Signs are counted likewise. A percentage is null where the mean size is within the margin. Agreement between methods doesn't show that they're right.", "quantities": [{"quantity": "F 1s binding energy from the clean face's vacuum level, in eV", "methods_and_checks": ["Plane-wave PAW DFT in VASP 6.6.1, as the difference of total energies with and without a core hole, corrected on a surface for the hole's periodic images. Each functional takes the same structure, which r²SCAN+rVV10 in our DFT code relaxed, mostly from a learned potential's proposal. Each element's binding energies are tied to one measured line, so the functionals' agreement on their size shows little, and it's their changes between members that test them. The runs have a frozen core, and on our test molecules r²SCAN's 2p shifts of Al, Si, P and S were on average 6 to 7% larger than all-electron PySCF's, by up to 0.6 eV, and some metals' were off by as large a share or more. A small shift whose initial- and final-state parts nearly cancel can be off by a larger one. A member with unlike atoms of an element gives the sort that its note names. Unless the quantity names an element, that atom can be of another element from one member to the next, as the one that binds comes first. Outside metals each face has its own zero, its vacuum level, so a change of binding energy between faces includes that of their potentials, and spectra wouldn't show it as it stands. Members can differ in their site and coverage, and their own records have the known errors."], "members": [{"member": "hydroxylated monoclinic HfO₂(-111), with 2.3 terminal OH and 2.3 bridging OH per nm²", "note": "1s of F, bonded to Hf of the surface; its sort is unchecked against measurements", "r²SCAN": 689.19, "HSE06": 689.11, "PBEsol": 689.25}, {"member": "hydroxylated monoclinic HfO₂(001), with 7.6 bridging OH per nm²", "note": "1s of F, bonded to Hf of the surface; the mean of 1 at 688.57 and 1 at 689.31 in r²SCAN; its sort is unchecked against measurements", "r²SCAN": 688.94, "HSE06": 688.87, "PBEsol": 688.99}, {"member": "amorphous HfO₂ with 6.7 OH per nm²", "note": "1s of F, bonded to 2 Hf of the surface; its sort is unchecked against measurements", "r²SCAN": 689.4, "HSE06": 689.33, "PBEsol": 689.37}], "agreement": {"margin": 0.1, "all methods": {"on_each_member's_sign": {"agree": 3, "disagree": 0}, "on_each_pair's_order": {"agree": 3, "disagree": 0}}, "HSE06 against r²SCAN": {"on_each_member's_sign": {"agree": 3, "disagree": 0}, "on_each_pair's_order": {"agree": 3, "disagree": 0}, "mean_difference": -0.0733, "mean_absolute_difference_as_percent_of_the_mean_size": 0.0, "mean_absolute_difference_in_changes_between_members_as_percent_of_their_mean_size": 2.2}, "PBEsol against r²SCAN": {"on_each_member's_sign": {"agree": 3, "disagree": 0}, "on_each_pair's_order": {"agree": 3, "disagree": 0}, "mean_difference": 0.0267, "mean_absolute_difference_as_percent_of_the_mean_size": 0.0, "mean_absolute_difference_in_changes_between_members_as_percent_of_their_mean_size": 19.6}}}, {"quantity": "shift from free F2's F bonded to F, in eV", "methods_and_checks": ["Plane-wave PAW DFT in VASP 6.6.1, as the difference of total energies with and without a core hole, corrected on a surface for the hole's periodic images. Each functional takes the same structure, which r²SCAN+rVV10 in our DFT code relaxed, mostly from a learned potential's proposal. Each element's binding energies are tied to one measured line, so the functionals' agreement on their size shows little, and it's their changes between members that test them. The runs have a frozen core, and on our test molecules r²SCAN's 2p shifts of Al, Si, P and S were on average 6 to 7% larger than all-electron PySCF's, by up to 0.6 eV, and some metals' were off by as large a share or more. A small shift whose initial- and final-state parts nearly cancel can be off by a larger one. A member with unlike atoms of an element gives the sort that its note names. Unless the quantity names an element, that atom can be of another element from one member to the next, as the one that binds comes first. Outside metals each face has its own zero, its vacuum level, so a change of binding energy between faces includes that of their potentials, and spectra wouldn't show it as it stands. Members can differ in their site and coverage, and their own records have the known errors."], "members": [{"member": "hydroxylated monoclinic HfO₂(-111), with 2.3 terminal OH and 2.3 bridging OH per nm²", "note": "1s of F, bonded to Hf of the surface; counted from free F2's F bonded to F; its sort is unchecked against measurements", "r²SCAN": -7.56, "HSE06": -7.62, "PBEsol": -7.6}, {"member": "hydroxylated monoclinic HfO₂(001), with 7.6 bridging OH per nm²", "note": "1s of F, bonded to Hf of the surface; the mean of 1 at -8.18 and 1 at -7.43 in r²SCAN; counted from free F2's F bonded to F; its sort is unchecked against measurements", "r²SCAN": -7.8, "HSE06": -7.86, "PBEsol": -7.86}, {"member": "amorphous HfO₂ with 6.7 OH per nm²", "note": "1s of F, bonded to 2 Hf of the surface; counted from free F2's F bonded to F; its sort is unchecked against measurements", "r²SCAN": -7.34, "HSE06": -7.41, "PBEsol": -7.47}], "agreement": {"margin": 0.1, "all methods": {"on_each_member's_sign": {"agree": 3, "disagree": 0}, "on_each_pair's_order": {"agree": 3, "disagree": 0}}, "HSE06 against r²SCAN": {"on_each_member's_sign": {"agree": 3, "disagree": 0}, "on_each_pair's_order": {"agree": 3, "disagree": 0}, "mean_difference": -0.0633, "mean_absolute_difference_as_percent_of_the_mean_size": 0.8, "mean_absolute_difference_in_changes_between_members_as_percent_of_their_mean_size": 2.2}, "PBEsol against r²SCAN": {"on_each_member's_sign": {"agree": 3, "disagree": 0}, "on_each_pair's_order": {"agree": 3, "disagree": 0}, "mean_difference": -0.0767, "mean_absolute_difference_as_percent_of_the_mean_size": 1.0, "mean_absolute_difference_in_changes_between_members_as_percent_of_their_mean_size": 19.6}}}, {"quantity": "shift from the substrate's own line, of a surface atom that the species has changed, in eV", "methods_and_checks": ["Plane-wave PAW DFT in VASP 6.6.1, as the difference of total energies with and without a core hole, corrected on a surface for the hole's periodic images. Each functional takes the same structure, which r²SCAN+rVV10 in our DFT code relaxed, mostly from a learned potential's proposal. Each element's binding energies are tied to one measured line, so the functionals' agreement on their size shows little, and it's their changes between members that test them. The runs have a frozen core, and on our test molecules r²SCAN's 2p shifts of Al, Si, P and S were on average 6 to 7% larger than all-electron PySCF's, by up to 0.6 eV, and some metals' were off by as large a share or more. A small shift whose initial- and final-state parts nearly cancel can be off by a larger one. A member with unlike atoms of an element gives the sort that its note names. Unless the quantity names an element, that atom can be of another element from one member to the next, as the one that binds comes first. Outside metals each face has its own zero, its vacuum level, so a change of binding energy between faces includes that of their potentials, and spectra wouldn't show it as it stands. Members can differ in their site and coverage, and their own records have the known errors."], "members": [{"member": "hydroxylated monoclinic HfO₂(-111), with 2.3 terminal OH and 2.3 bridging OH per nm²", "note": "4f7/2 of surface Hf bonded to 6 O, and to F of the species; its sort is unchecked against measurements", "r²SCAN": 0.1, "HSE06": 0.11, "PBEsol": 0.1}, {"member": "hydroxylated monoclinic HfO₂(001), with 7.6 bridging OH per nm²", "note": "4f7/2 of surface Hf bonded to 6 O, and to F of the species; its sort is unchecked against measurements", "r²SCAN": -0.13, "HSE06": -0.13, "PBEsol": -0.11}, {"member": "amorphous HfO₂ with 6.7 OH per nm²", "note": "4f7/2 of surface Hf bonded to 5 O, and to F of the species; its sort is unchecked against measurements", "r²SCAN": 0.86, "HSE06": 0.92, "PBEsol": 0.81}], "agreement": {"margin": 0.1, "all methods": {"on_each_member's_sign": {"agree": 2, "disagree": 0, "too_close_to_tell": 1}, "on_each_pair's_order": {"agree": 3, "disagree": 0}}, "HSE06 against r²SCAN": {"on_each_member's_sign": {"agree": 2, "disagree": 0, "too_close_to_tell": 1}, "on_each_pair's_order": {"agree": 3, "disagree": 0}, "mean_difference": 0.0233, "mean_absolute_difference_as_percent_of_the_mean_size": 6.4, "mean_absolute_difference_in_changes_between_members_as_percent_of_their_mean_size": 6.1}, "PBEsol against r²SCAN": {"on_each_member's_sign": {"agree": 2, "disagree": 0, "too_close_to_tell": 1}, "on_each_pair's_order": {"agree": 3, "disagree": 0}, "mean_difference": -0.01, "mean_absolute_difference_as_percent_of_the_mean_size": 6.4, "mean_absolute_difference_in_changes_between_members_as_percent_of_their_mean_size": 7.1}}}]}